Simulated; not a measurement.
{"formula": "PbLuCuSe3", "space_group": "Cmcm", "property": "orbital make-up of the electronic states", "method": {"name": "r²SCAN, with Löwdin's projections of the states", "program": "our DFT code", "known_error": "In our tests on 61 crystals, our DFT code and VASP agreed within 0.05 eV on a centre and 1 point on a share nine times in ten, but another choice of orbitals often changes a share by 10 to 60% of itself, and typically moves a centre by 0.1 eV, or by 0.3 for an early metal's d and 0.7 for a metal's p."}, "notes": ["Our DFT code projects the states on free atoms' orbitals, made orthogonal by Löwdin's method, and our own script averages over energy, so counts and shares are approximate.", "A shell's centre is the mean energy of the middle 80% of its filled states, over all its element's atoms, and its marks are the means around their 10% and 90% points. Its count includes its share of the bonds, so a formally empty shell has one too.", "Energies are from the valence-band top, and states are counted down to −12 eV, or −17 for Pb 6s, Pb 6p, Lu 5d and Se 4p. A shell may have gaps between its marks, so its centre is a mean and needn't be a level. Weight in a distant band can pull a mark far out, and the centre too.", "The shares of the highest filled and the lowest empty state are means over any states that are degenerate with them. Those within 0.3 eV can differ, since a flatter band nearby can outweigh that state.", "The rest of the states lies in shells that aren't named, such as most elements' outer s, or in no orbital, as between the atoms. Most metals' empty p shells aren't projected on, so their neighbours' counts and shares take in part of that weight.", "The d shell of Lu is wide enough to take in part of the neighbours' states, so its weight in the filled states can be too high.", "r²SCAN puts Lu's filled 4f levels too high, so their centre is too shallow.", "These states are calculated without spin–orbit coupling, which would split Lu 4f, Pb 6p and Se 4p.", "The remaining notes are on the crystal's structure and ground state.", "r²SCAN puts Cu's and Ag's filled d levels too high, so such a compound's gap is typically 0.6 to 1.1 eV too narrow, and can close.", "With spin–orbit coupling a gap in r²SCAN is usually too narrow, so it needn't be nearer the real one than the gap without."], "values": {"filled_shells": {"Pb 6s": {"electrons_per_atom": 2.0, "centre_eV": -7.88, "lower_mark_eV": -9.2, "upper_mark_eV": -2.6}, "Pb 6p": {"electrons_per_atom": 1.5, "centre_eV": null, "lower_mark_eV": null, "upper_mark_eV": -1.4}, "Lu 5d": {"electrons_per_atom": 2.0, "centre_eV": null, "lower_mark_eV": null, "upper_mark_eV": -1.1}, "Lu 4f": {"electrons_per_atom": 14.0, "centre_eV": -4.94, "lower_mark_eV": -5.0, "upper_mark_eV": -4.9}, "Cu 3d": {"electrons_per_atom": 9.7, "centre_eV": -1.97, "lower_mark_eV": -3.4, "upper_mark_eV": -0.7}, "Se 4p": {"electrons_per_atom": 4.7, "centre_eV": -2.88, "lower_mark_eV": -4.8, "upper_mark_eV": -0.8}}, "shares_within_0.3_eV_of_the_valence_band_top_percent": {"Se 4p": 57, "Cu 3d": 34, "Pb 6p": 2, "Lu 5d": 2, "Pb 6s": 2, "the rest": 2}, "shares_within_0.3_eV_of_the_conduction_band_bottom_percent": {"Pb 6p": 49, "Lu 5d": 26, "Se 4p": 10, "Cu 3d": 3, "the rest": 12}, "shares_of_the_highest_filled_state_percent": {"Se 4p": 64, "Cu 3d": 35, "the rest": 1}, "shares_of_the_lowest_empty_state_percent": {"Pb 6p": 48, "Lu 5d": 31, "Se 4p": 6, "Cu 3d": 2, "the rest": 13}}, "structure": {"cell": {"a": 4.012, "b": 13.524, "c": 10.418}, "sites": [["Pb", "4c", 0, 0.2432, 0.25], ["Lu", "4a", 0, 0, 0], ["Cu", "4c", 0, 0.5311, 0.25], ["Se", "4c", 0, 0.922, 0.25], ["Se", "8f", 0, 0.362, 0.5622]], "relaxed_in": "r²SCAN", "starting_structure": "a calculated one from the Materials Project"}, "ground_state": {"method": "r²SCAN", "program": "our DFT code", "energy_above_hull_meV_per_atom": 0, "magnetic_order": "none"}, "notes_on_the_results": {"notes": ["Part of Pb 6p lies far down, among the s bands, which pull its lower mark down to −12.5 eV, and can pull its centre too, which comes out at −4.42 eV, so neither is given as a value.", "Part of Lu 5d lies far down, among the s bands, which pull its lower mark down to −12.9 eV, and can pull its centre too, which comes out at −4.09 eV, so neither is given as a value."]}, "run_times": {"this_property": ["Our DFT code, r²SCAN single point with density of states (12 atoms, 147 k-points, 1,350-point k-mesh for the density of states): 45 s on 16 vCPUs (AMD EPYC)."]}}